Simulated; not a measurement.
{"formula": "V4Fe", "space_group": "C2/m", "property": "electric field gradients and quadrupole couplings", "method": {"name": "r²SCAN", "program": "dft", "known_error": "In our tests on 74 crystals, none a known magnet or with a U, 83 quadrupole couplings lay typically 10% from the measured ones, but small ones can be far off, and in four salts with nearly degenerate d orbitals Fe's Mössbauer splittings were mostly 1.6 to 3 times too large."}, "notes": ["The gradients are for atoms at rest. Vzz is the tensor's principal value of largest size. A coupling is the size of eQVzz/h, for the isotope's tabulated quadrupole moment Q (Stone, IAEA, INDC(NDS)-0833, 2021). A site's number counts its element's sites in the structure's order.", "The gradients are those of the magnetic state, whose order, uneven filling of the orbitals or slight distortion can give a site a gradient or an asymmetry that the structure's symmetry forbids. Where it makes a site's atoms differ, the largest is given. An NQR line leaves out the hyperfine field of that order, which would split it.", "The remaining notes are on the crystal's structure and ground state.", "r²SCAN puts the magnetic metals Cr, Fe and Co too low in energy beside many of their compounds, so one that has been made can seem unstable, most of all where that element is among its competing phases.", "r²SCAN can give a metal moments that are too large, or that the real one lacks, and can choose the wrong order."], "caution": "Some of these results are doubtful; see the notes after them.", "structure": {"cell": {"a": 12.001, "b": 4.126, "c": 2.586, "beta": 98.04}, "sites": [["V", "4i", 0.2005, 0, 0.8061], ["V", "4i", 0.4022, 0, 0.6023], ["Fe", "2a", 0, 0, 0]], "relaxed_in": "r²SCAN", "starting_structure": "a calculated one from the Alexandria database"}, "values": {"sites": {"V1": {"Vzz_1e21_V_per_m2": 1.44, "asymmetry": 0.56, "Vzz_axis": "at 55° to its shortest bond (to V)", "isotope": "51V", "quadrupole_coupling_size_MHz": 1.81, "highest_NQR_line_MHz": 0.374}, "V2": {"Vzz_1e21_V_per_m2": -1.4, "asymmetry": 0.5, "Vzz_axis": "at 67° to its shortest bond (to V)", "isotope": "51V", "quadrupole_coupling_size_MHz": 1.76, "highest_NQR_line_MHz": 0.368}, "Fe": {"Vzz_1e21_V_per_m2": 0.94, "asymmetry": 0.71}}}, "ground_state": {"method": "r²SCAN", "program": "dft", "energy_above_hull_meV_per_atom": 41, "magnetic_order": "ferrimagnetic", "kind_of_order_is_decided_in_this_method": false}, "notes_on_the_results": {"notes": ["By Löwdin's projections, V1's d orbitals hold 4.05 electrons, and dxy + dx²−y² − (dxz + dyz)/2 − dz² is +0.01, with z along the axis of Vzz; V2's d orbitals hold 4.02 electrons, and dxy + dx²−y² − (dxz + dyz)/2 − dz² is −0.01, with z along the axis of Vzz. These counts move charge from anions to cations, so they compare only between sites with like neighbours, and to about 0.03 electron. A positive imbalance makes Vzz more positive, but uneven p orbitals, which aren't counted, often outweigh it.", "At Fe, a coarser mesh of k-points may change the gradient by up to a quarter, or by 0.04 × 10²¹ V/m² where it is small.", "The remaining notes are on the crystal's structure and ground state.", "The magnetic order is undecided, since the lowest states are too close to rank with confidence."]}, "run_times": {"this_property": ["r²SCAN single point with electric field gradients, 2 runs (5 atoms, spin-polarised): 62 s (2,880 k-points) and 2.4 min (6,762 k-points) on 16 vCPUs (AMD EPYC).", "r²SCAN single point (5 atoms, 1,440 k-points, spin-polarised): 35 s on 16 vCPUs (AMD EPYC).", "Together these used 64 vCPU-minutes."]}}